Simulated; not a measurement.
{"formula": "CsAgSb2Cl8", "space_group": "P-1", "property": "orbital make-up of the electronic states", "method": {"name": "r²SCAN+rVV10, with Löwdin's projections of the states", "program": "our DFT code", "known_error": "In our tests on 61 crystals, our DFT code and VASP agreed within 0.05 eV on a centre and 1 point on a share nine times in ten, but another choice of orbitals often changes a share by 10 to 60% of itself, and typically moves a centre by 0.1 eV, or by 0.3 for an early metal's d and 0.7 for a metal's p."}, "notes": ["Our DFT code projects the states on free atoms' orbitals, made orthogonal by Löwdin's method, and our own script averages over energy, so counts and shares are approximate.", "A shell's centre is the mean energy of the middle 80% of its filled states, over all its element's atoms, and its marks are the means around their 10% and 90% points. Its count includes its share of the bonds, so a formally empty shell has one too.", "Energies are from the valence-band top, and states are counted down to −12 eV, or −17 for Cs 5p, Sb 5s, Sb 5p and Cl 3p. A shell may have gaps between its marks, so its centre is a mean and needn't be a level. Weight in a distant band can pull a mark far out, and the centre too.", "The shares of the highest filled and the lowest empty state are means over any states that are degenerate with them. Those within 0.3 eV can differ, since a flatter band nearby can outweigh that state.", "The rest of the states lies in shells that aren't named, such as most elements' outer s, or in no orbital, as between the atoms. Most metals' empty p shells aren't projected on, so their neighbours' counts and shares take in part of that weight.", "The empty d shell of Cs isn't projected on, so the other atoms' shares take in part of that weight.", "These states are calculated without spin–orbit coupling, which would split Cs 5p and Sb 5p.", "The remaining notes are on the crystal's structure and ground state.", "r²SCAN+rVV10 puts Cu's and Ag's filled d levels too high, so such a compound's gap is typically 1 to 2 eV too narrow, and can close."], "caution": "The crystal's structure or ground state is in some doubt; see the notes after the results.", "structure": {"cell": {"a": 5.533, "b": 8.236, "c": 8.796, "alpha": 113.92, "beta": 85.81, "gamma": 107.31}, "sites": [["Cs", "1a", 0, 0, 0], ["Ag", "1f", 0.5, 0, 0.5], ["Sb", "2i", 0.2747, 0.496, 0.6864], ["Cl", "2i", 0.0983, 0.1895, 0.6955], ["Cl", "2i", 0.1452, 0.4637, 0.3036], ["Cl", "2i", 0.3455, 0.6548, 0.979], ["Cl", "2i", 0.4719, 0.862, 0.701]], "relaxed_in": "r²SCAN+rVV10", "starting_structure": "a calculated one from the Alexandria database"}, "values": {"filled_shells": {"Cs 5p": {"electrons_per_atom": 6.0, "centre_eV": -6.86, "lower_mark_eV": -6.9, "upper_mark_eV": -6.5}, "Ag 4d": {"electrons_per_atom": 9.9, "centre_eV": -1.72, "lower_mark_eV": -3.1, "upper_mark_eV": -0.5}, "Sb 5s": {"electrons_per_atom": 1.9, "centre_eV": -7.81, "lower_mark_eV": -13.9, "upper_mark_eV": -1.1}, "Sb 5p": {"electrons_per_atom": 2.1, "centre_eV": null, "lower_mark_eV": null, "upper_mark_eV": -1.8}, "Cl 3p": {"electrons_per_atom": 5.5, "centre_eV": -2.59, "lower_mark_eV": -4.7, "upper_mark_eV": -1.1}}, "shares_within_0.3_eV_of_the_valence_band_top_percent": {"Ag 4d": 47, "Cl 3p": 43, "Sb 5p": 1, "Sb 5s": 1, "the rest": 8}, "shares_within_0.3_eV_of_the_conduction_band_bottom_percent": {"Sb 5p": 63, "Cl 3p": 21, "Sb 5s": 3, "the rest": 12}, "shares_of_the_highest_filled_state_percent": {"Cl 3p": 48, "Ag 4d": 42, "Sb 5p": 2, "Sb 5s": 2, "the rest": 6}, "shares_of_the_lowest_empty_state_percent": {"Sb 5p": 62, "Cl 3p": 22, "Sb 5s": 4, "the rest": 12}}, "ground_state": {"method": "r²SCAN+rVV10", "program": "our DFT code", "energy_above_hull_meV_per_atom": 36, "magnetic_order": "none"}, "notes_on_the_results": {"notes": ["Part of Sb 5p lies far down, among the s bands, which pull its lower mark down to −15.2 eV, and can pull its centre too, which comes out at −5.38 eV, so neither is given as a value.", "The highest energy at which Cs 5p holds most of the states is −6.79 eV, and the next band begins 1.40 eV above that.", "The remaining notes are on the crystal's structure and ground state.", "The crystal's relaxation moved far from the starting structure."]}, "run_times": {"this_property": ["Our DFT code, r²SCAN+rVV10 single point with density of states (12 atoms, 60 k-points, 616-point k-mesh for the density of states): 30 s on 16 vCPUs (AMD EPYC)."]}}